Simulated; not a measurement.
{"formula": "Mg2Au4ZnIn", "space_group": "R-3m", "property": "electric field gradients and quadrupole couplings", "method": {"name": "r²SCAN", "program": "dft", "known_error": "These runs use's own PAW data, which differ from the ground state's."}, "notes": ["The gradients are for atoms at rest. Vzz is the tensor's principal value of largest size. A coupling is the size of eQVzz/h, for the isotope's tabulated quadrupole moment Q (Stone, IAEA, INDC(NDS)-0833, 2021). A site's number counts its element's sites in the structure's order.", "Spin–orbit coupling is left out, which can move the gradients at and beside Au and In. In our tests it moved some heavy elements' by next to nothing, and Bi's in Bi₂Se₃ by over half."], "caution": "Some of these results are doubtful; see the notes after them.", "structure": {"cell": {"a": 4.61, "c": 22.893}, "sites": [["Mg", "6c", 0, 0, 0.2506], ["Au", "6c", 0, 0, 0.118], ["Au", "6c", 0, 0, 0.3705], ["Zn", "3a", 0, 0, 0], ["In", "3b", 0, 0, 0.5]], "relaxed_in": "r²SCAN", "starting_structure": "a calculated one from the Alexandria database"}, "values": {"sites": {"Mg": {"Vzz_1e21_V_per_m2": 0.29, "asymmetry": 0.0, "isotope": "25Mg", "quadrupole_coupling_size_MHz": 1.42, "highest_NQR_line_MHz": 0.425}, "Au1": {"Vzz_1e21_V_per_m2": -0.92, "asymmetry": 0.0, "Vzz_axis": "along c (towards a neighbouring Zn)", "isotope": "197Au", "quadrupole_coupling_size_MHz": 12.1, "highest_NQR_line_MHz": 6.05}, "Au2": {"Vzz_1e21_V_per_m2": 2.64, "asymmetry": 0.0, "Vzz_axis": "along c (along its bonds to In and Mg)", "isotope": "197Au", "quadrupole_coupling_size_MHz": 34.9, "highest_NQR_line_MHz": 17.4}, "Zn": {"Vzz_1e21_V_per_m2": -1.06, "asymmetry": 0.0, "isotope": "67Zn", "quadrupole_coupling_size_MHz": 3.12, "highest_NQR_line_MHz": 0.937}, "In": {"Vzz_1e21_V_per_m2": 1.59, "asymmetry": 0.0, "isotope": "115In", "quadrupole_coupling_size_MHz": 29.7, "highest_NQR_line_MHz": 4.96}}}, "ground_state": {"method": "r²SCAN", "program": "dft", "energy_above_hull_meV_per_atom": 24, "magnetic_order": "none"}, "notes_on_the_results": {"notes": ["At Au1, a coarser mesh of k-points changes the gradient by 15%.", "At Au2, a coarser mesh of k-points changes the gradient by 8%.", "By Löwdin's projections in the DFT code, Au1's d orbitals hold 9.77 electrons, and dxy + dx²−y² − (dxz + dyz)/2 − dz² is −0.02, with z along the axis of Vzz; Au2's d orbitals hold 9.80 electrons, and dxy + dx²−y² − (dxz + dyz)/2 − dz² is +0.01, with z along the axis of Vzz. These counts move charge from anions to cations, so they compare only between sites with like neighbours, and to about 0.03 electron. A positive imbalance makes Vzz more positive, but uneven p orbitals, which aren't counted, often outweigh it.", "The gradient at Au1 and Au2 is less sure than the known error says. Those of linear gold(I) were 11 to 38% too small, and those of square-planar gold(III) up to 1.9 mm/s off, most of all where the measured one is near zero.", "At Mg, Zn and In, a coarser mesh of k-points may change the gradient by up to a quarter, or by 0.04 × 10²¹ V/m² where it is small."]}, "run_times": {"this_property": ["r²SCAN single point with electric field gradients (8 atoms, 2,916 k-points): 49 s on 4 vCPUs (Intel Xeon).", "r²SCAN single point with electric field gradients on a coarser k-mesh as a check (8 atoms, 1,372 k-points): 52 s on 4 vCPUs (Intel Xeon).", "r²SCAN single point (8 atoms, 784 k-points): 24 s on 4 vCPUs (AMD EPYC).", "Together these used 8.3 vCPU-minutes."]}}